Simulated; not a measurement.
{"formula": "Hf3Zr3Al2", "space_group": "R32", "property": "electric field gradients and quadrupole couplings", "method": {"name": "r²SCAN", "program": "dft", "known_error": "In our tests on 74 crystals, none a known magnet or with a U, 83 quadrupole couplings lay typically 10% from the measured ones, but small ones can be far off, and in four salts with nearly degenerate d orbitals Fe's Mössbauer splittings were mostly 1.6 to 3 times too large."}, "notes": ["The gradients are for atoms at rest. Vzz is the tensor's principal value of largest size. A coupling is the size of eQVzz/h, for the isotope's tabulated quadrupole moment Q (Stone, IAEA, INDC(NDS)-0833, 2021).", "Spin–orbit coupling is left out, which can move the gradients at and beside Hf. In our tests it moved some heavy elements' by next to nothing, and Bi's in Bi₂Se₃ by over half.", "The gradients are those of the magnetic state, whose order, uneven filling of the orbitals or slight distortion can give a site a gradient or an asymmetry that the structure's symmetry forbids. Where it makes a site's atoms differ, the largest is given. An NQR line leaves out the hyperfine field of that order, which would split it."], "caution": "Some of these results are doubtful; see the notes after them.", "values": {"sites": {"Hf": {"Vzz_1e21_V_per_m2": 26.5, "asymmetry": 0.0, "isotope": "177Hf", "quadrupole_coupling_size_MHz": 2156, "highest_NQR_line_MHz": 462}, "Zr": {"Vzz_1e21_V_per_m2": 12.8, "asymmetry": 0.0, "isotope": "91Zr", "quadrupole_coupling_size_MHz": 54.6, "highest_NQR_line_MHz": 16.4}, "Al": {"Vzz_1e21_V_per_m2": -0.02}}}, "structure": {"cell": {"a": 7.791, "c": 9.537}, "sites": [["Hf", "9d", 0.7508, 0, 0], ["Zr", "9e", 0.2506, 0, 0.5], ["Al", "6c", 0, 0, 0.2487]], "relaxed_in": "r²SCAN", "starting_structure": "a calculated one from the Alexandria database"}, "ground_state": {"method": "r²SCAN", "program": "dft", "energy_above_hull_meV_per_atom": 99, "magnetic_order": "ferromagnetic", "kind_of_order_is_decided_in_this_method": false}, "notes_on_the_results": {"notes": ["By Löwdin's projections, Al's p orbital along the axis of Vzz holds 0.88 electrons, and the two across it 0.88 each on average. These counts move charge from anions to cations, so they compare only between sites with like neighbours, and to about 0.03 electron. In our tests an imbalance of under 0.2 electron followed the gradient poorly.", "At Hf and Zr, a coarser mesh of k-points may change the gradient by up to a quarter, or by 0.04 × 10²¹ V/m² where it is small.", "At Al the asymmetry comes out as 0.00, with Vzz along c, and 27Al's coupling and highest NQR line as 0.054 and 0.016 MHz. Only Vzz is given as a value, and it shows only that the gradient is near zero, since in a metal so small a one may be mostly the k-mesh's noise.", "The remaining notes are on the crystal's structure and ground state.", "The magnetic order is undecided, since the lowest states are too close to rank with confidence. DFT often gives a metal weak moments that the real one lacks, so this one's may not be real."]}, "run_times": {"this_property": ["r²SCAN single point with electric field gradients, 2 runs (8 atoms, spin-polarised): 71 s (1,024 k-points) and 3.0 min (2,916 k-points) on 16 vCPUs (AMD EPYC).", "r²SCAN single point (8 atoms, 9×9×9 k-mesh, spin-polarised): 92 s on 16 vCPUs (Intel Xeon).", "Together these used 92 vCPU-minutes."]}}